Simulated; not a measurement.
{"formula": "Er2CoGe2", "space_group": "C2/m", "property": "magnetic ground state among collinear orders", "method": {"name": "r²SCAN", "program": "our DFT code", "known_error": "On metals of V to Ni other than oxides and halides in our tests, it told rightly whether a magnet has a net moment or is an antiferromagnet in 82 of 96, made strong magnets' net moments 14% too large on average, and gave moments to 13 of 22 that have no magnetic order. Its competing phases and elements may have used any of our builds. Put on one zero, their energies agreed within 0.13 meV per atom in nine of ten, but about one magnetic run in fifty ended in another state."}, "notes": ["The moments are spins alone, and a site's is that within a sphere whose radius is about 0.4 of its atom's shortest bond.", "Er is calculated as trivalent, with its 4f electrons held in the core, so their moment and levels are left out. Its PAW file is pslibrary's, regenerated with an added f projector that was set by agreement with VASP.", "r²SCAN puts the magnetic metals Cr, Fe and Co too low in energy beside many of their compounds, so one that has been made can seem unstable, most of all where that element is among its competing phases.", "Plain r²SCAN's moments in the antiferromagnetic metals that we tested were about right where the measured ones are large, but 1 to 2 μB too high where those are about 2 μB or less. Plain r²SCAN also gives moments, small or large, to many metals that have no magnetic order."], "caution": "Some of these results are doubtful; see the notes after them.", "structure": {"cell": {"a": 10.3, "b": 4.139, "c": 10.07, "beta": 117.36}, "sites": [["Er", "4i", 0.0081, 0, 0.3334], ["Er", "4i", 0.1896, 0, 0.1158], ["Co", "4i", 0.2745, 0, 0.6589], ["Ge", "4i", 0.3434, 0, 0.4391], ["Ge", "4i", 0.4849, 0, 0.1206]], "relaxed_in": "r²SCAN", "starting_structure": "a calculated one from the Materials Project"}, "values": {"magnetic_order_without_4f_moments": "antiferromagnetic", "kind_of_order_is_decided_in_this_method": true, "net_moment_without_4f_moments_μB_per_formula_unit": 0.0, "site_moments_without_4f_moments_μB": {"Co": [0.8, -0.8]}, "list_of_orders": [{"order": "spins opposed in all of the Co–Co pairs at 3.64 Å, none at 5.03 Å and none at 6.28 Å", "energy_meV_per_magnetic_atom": -8.1}, {"order": "the ground state's order (spins opposed in half of the Co–Co pairs at 3.64 Å, all at 5.03 Å and all at 6.28 Å)", "energy_meV_per_magnetic_atom": -7.9}, {"order": "spins opposed in half of the Co–Co pairs at 3.64 Å, none at 5.03 Å and all at 6.28 Å", "energy_meV_per_magnetic_atom": -7.5}, {"order": "spins opposed in all of the Co–Co pairs at 3.64 Å, none at 5.03 Å and all at 6.28 Å", "energy_meV_per_magnetic_atom": -7.0}, {"order": "no moments", "energy_meV_per_magnetic_atom": 0}]}, "ground_state": {"method": "r²SCAN", "program": "our DFT code", "energy_above_hull_meV_per_atom": 15}, "notes_on_the_results": {"notes": ["By their coarse meshes of k-points, the list's energies can be several meV off.", "Spins are opposed in half of the Co–Co pairs at 3.65 Å and in all at 4.14 Å. The spins form alternating (111) layers, 3.3 Å apart. DFT often gives a metal weak moments, outside its 4f shells, that the real one lacks, so this one's may not be real.", "This is the lowest state found from 14 collinear starts. The list's distances and energies, per Co, are from rougher runs with fewer k-points, on the structure relaxed from parallel spins. With the two compared states relaxed and with the full k-points, this state lies 8.8 meV per Co below the state without moments. The order that is lowest in the list has no final run to set against this one, so the pattern of the opposed spins is in doubt. The list leaves out further states, from −4.6 up."]}}